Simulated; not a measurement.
{"formula": "BaCa2F8", "space_group": "C2/m", "property": "electronic permittivity and Born charges", "method": {"name": "HSE06 perturbation theory, with the ions held, on the structure from r²SCAN", "program": "dft", "known_error": "In our tests of HSE06 on 19 crystals without moments, the electronic permittivity was typically 2% from the measured one, and at worst 35% too low."}, "notes": ["The indices and the reflectance, at normal incidence, hold well below the gap and above the vibrations, and the polarisability is by Clausius and Mossotti's relation. A single permittivity is a mean over directions, and the single index and the reflectance follow from the mean electronic permittivity. The principal indices are listed lowest first, and the birefringence is their spread.", "Tensors have x along a and y in the plane of a and b, and a Born tensor is that of the atom at its site's listed position, with a row for each direction of the field. An element's sites are numbered in the structure's order.", "The remaining notes are on the crystal's structure and ground state.", "The gap of a halide in r²SCAN is typically 25 to 35% too narrow, by our tests."], "caution": "Some of these results are doubtful; see the notes after them.", "structure": {"cell": {"a": 6.823, "b": 11.217, "c": 4.233, "beta": 90.22}, "sites": [["Ba", "2a", 0, 0, 0], ["Ca", "4h", 0, 0.2863, 0.5], ["F", "4g", 0, 0.2399, 0], ["F", "4i", 0.4325, 0, 0.8631], ["F", "8j", 0.2071, 0.1208, 0.4954]], "relaxed_in": "r²SCAN", "starting_structure": "a calculated one from the Alexandria database"}, "values": {"electronic_permittivity": 2.38, "refractive_index": 1.54, "principal_refractive_indices": [1.448, 1.5, 1.672], "birefringence": 0.223, "reflectance_below_the_gap": 0.046, "electronic_polarisability_Å3_per_formula_unit": 12.2, "electronic_permittivity_tensor": [[2.4, 0, 0.35], [0, 2.25, 0], [0.35, 0, 2.49]], "born_charges_e": [{"site": "Ba", "mean": 2.62, "tensor": [[2.43, 0, -0.01], [0, 2.69, 0], [0.27, 0, 2.74]]}, {"site": "Ca", "mean": 2.35, "tensor": [[2.35, 0, 0.01], [0, 2.31, 0], [-0.07, 0, 2.4]]}, {"site": "F1", "mean": -1.21, "tensor": [[-0.79, 0, -0.01], [0, -1.23, 0], [-0.02, 0, -1.62]]}, {"site": "F2", "mean": 0.09, "tensor": [[0.07, 0, 0.2], [0, 0.08, 0], [0.21, 0, 0.11]]}, {"site": "F3", "mean": -1.27, "tensor": [[-1.42, 0.03, -0.1], [-0.1, -1.26, 0.06], [-0.13, 0.15, -1.13]]}]}, "ground_state": {"method": "r²SCAN", "program": "dft", "energy_above_hull_meV_per_atom": 87, "magnetic_order": "none"}, "notes_on_the_results": {"notes": ["Where the gap without exact exchange is narrow or closed, as it is here, HSE06's electronic permittivity can be far off.", "The structure's stability wasn't tested in HSE06. In r²SCAN a vibration at Γ is imaginary, at 86i cm⁻¹."]}, "run_times": {"this_property": ["HSE06 single point (11 atoms, 48 k-points): 36 s on 16 vCPUs (Intel Xeon).", "HSE06 DFPT permittivity and Born charges with their ground state (11 atoms, 48 k-points, further k-points of its own for the field's response): 85 s on 16 vCPUs (Intel Xeon).", "Together these used 32 vCPU-minutes."]}}